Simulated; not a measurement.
{"formula": "Ba3WO5Cl2", "space_group": "Cmcm", "property": "electronic permittivity and Born charges", "method": {"name": "HSE06 perturbation theory, with the ions held, on the structure from r²SCAN", "program": "dft", "known_error": "In our tests of HSE06 on 19 crystals without moments, the electronic permittivity was typically 2% from the measured one, and at worst 35% too low."}, "notes": ["The indices and the reflectance, at normal incidence, hold well below the gap and above the vibrations, and the polarisability is by Clausius and Mossotti's relation. A single permittivity is a mean over directions, and the single index and the reflectance follow from the mean electronic permittivity. The principal indices are listed lowest first, and the birefringence is their spread.", "Tensors have x along a and y in the plane of a and b, and a Born tensor is that of the atom at its site's listed position, with a row for each direction of the field. An element's sites are numbered in the structure's order.", "The structure's stability wasn't tested in HSE06.", "The values leave out spin–orbit coupling.", "The remaining notes are on the crystal's structure and ground state.", "In a wide-gap oxide of Ti, V, Nb, Ta, Mo or W, the gap in r²SCAN is typically 0 to 15% below the measured edge of absorption, by our tests."], "structure": {"cell": {"a": 5.816, "b": 13.822, "c": 11.526}, "sites": [["Ba", "4c", 0, 0.0933, 0.25], ["Ba", "8f", 0, 0.3478, 0.0428], ["W", "4c", 0, 0.7563, 0.25], ["O", "4c", 0, 0.8825, 0.25], ["O", "16h", 0.2229, 0.2792, 0.637], ["Cl", "4a", 0, 0, 0], ["Cl", "4c", 0, 0.5065, 0.25]], "relaxed_in": "r²SCAN", "starting_structure": "a calculated one from the Materials Project"}, "values": {"electronic_permittivity": 3.22, "refractive_index": 1.79, "principal_refractive_indices": [1.752, 1.811, 1.821], "birefringence": 0.069, "reflectance_below_the_gap": 0.081, "electronic_polarisability_Å3_per_formula_unit": 23.5, "electronic_permittivity_tensor": [[3.28, 0, 0], [0, 3.07, 0], [0, 0, 3.32]], "born_charges_e": [{"site": "Ba1", "mean": 2.69, "tensor": [[2.95, 0, 0], [0, 2.99, 0], [0, 0, 2.13]]}, {"site": "Ba2", "mean": 2.75, "tensor": [[2.69, 0, 0], [0, 2.38, 0.02], [0, -0.08, 3.19]]}, {"site": "W", "mean": 5.17, "tensor": [[5.9, 0, 0], [0, 3.58, 0], [0, 0, 6.02]]}, {"site": "O1", "mean": -1.49, "tensor": [[-0.78, 0, 0], [0, -2.95, 0], [0, 0, -0.74]]}, {"site": "O2", "mean": -2.31, "tensor": [[-2.7, -0.27, 0.9], [-0.16, -1.43, 0.15], [0.85, 0.29, -2.79]]}, {"site": "Cl1", "mean": -1.31, "tensor": [[-1.41, 0, 0], [0, -1.2, -0.14], [0, -0.29, -1.33]]}, {"site": "Cl2", "mean": -1.32, "tensor": [[-1.23, 0, 0], [0, -1.45, 0], [0, 0, -1.29]]}]}, "ground_state": {"method": "r²SCAN", "program": "dft", "energy_above_hull_meV_per_atom": 0, "magnetic_order": "none"}, "run_times": {"this_property": ["HSE06 single point (22 atoms, 12 k-points): 21 s on 16 vCPUs (AMD EPYC).", "HSE06 DFPT permittivity and Born charges with their ground state (22 atoms, 12 k-points, further k-points of its own for the field's response): 80 s on 32 vCPUs (AMD EPYC).", "Together these used 48 vCPU-minutes."]}}